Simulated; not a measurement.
{"formula": "TiVRuAl", "space_group": "F-43m", "property": "orbital make-up of the electronic states", "method": {"name": "r²SCAN, with Löwdin's projections of the states", "program": "our DFT code", "known_error": "In our tests on 61 crystals, our DFT code and VASP agreed within 0.05 eV on a centre and 1 point on a share nine times in ten, but another choice of orbitals often changes a share by 10 to 60% of itself, and typically moves a centre by 0.1 eV, or by 0.3 for an early metal's d and 0.7 for a metal's p."}, "notes": ["Our DFT code projects the states on free atoms' orbitals, made orthogonal by Löwdin's method, and our own script averages over energy, so counts and shares are approximate.", "A shell's centre is the mean energy of the middle 80% of its filled states, over all its element's atoms, and its marks are the means around their 10% and 90% points. Its count includes its share of the bonds, so a formally empty shell has one too.", "Energies are from the Fermi level, and states are counted down to −12 eV, or −17 for Ti 3d, V 3d and Al 3p. A shell may have gaps between its marks, so its centre is a mean and needn't be a level. Weight in a distant band can pull a mark far out, and the centre too.", "Densities of states are of both spins, and are converged to about 5%, except beside narrow peaks and in dips. Those at the Fermi level are averaged over about 0.1 eV, so beside a steep edge they take in its tail.", "The rest of the states lies in shells that aren't named, such as most elements' outer s, or in no orbital, as between the atoms. Most metals' empty p shells aren't projected on, so their neighbours' counts and shares take in part of that weight.", "The remaining notes are on the crystal's structure and ground state.", "r²SCAN can give a metal moments that are too large, or that the real one lacks, and can choose the wrong order."], "structure": {"cell": {"a": 6.142}, "sites": [["Ti", "4a", 0, 0, 0], ["V", "4c", 0.25, 0.25, 0.25], ["Ru", "4d", 0.75, 0.75, 0.75], ["Al", "4b", 0.5, 0.5, 0.5]], "relaxed_in": "r²SCAN", "starting_structure": "a calculated one from the Alexandria database"}, "values": {"filled_shells": {"Ti 3d": {"electrons_per_atom": 2.8, "centre_eV": -1.64, "lower_mark_eV": -3.9, "upper_mark_eV": -0.3}, "V 3d": {"electrons_per_atom": 3.9, "centre_eV": -1.29, "lower_mark_eV": -3.4, "upper_mark_eV": -0.2}, "Ru 4d": {"electrons_per_atom": 7.5, "centre_eV": -2.14, "lower_mark_eV": -3.7, "upper_mark_eV": -0.7}, "Al 3p": {"electrons_per_atom": 2.5, "centre_eV": -2.53, "lower_mark_eV": -4.5, "upper_mark_eV": -0.3}}, "states_at_the_fermi_level_per_eV_per_atom": 0.77, "mean_states_per_eV_per_atom_in_ranges_from_the_fermi_level": {"−1.5 to 0 eV": 1.15, "−0.3 to 0 eV": 1.17, "0 to 0.3 eV": 0.6, "0 to 1.5 eV": 0.35}, "shares_at_the_fermi_level_percent": {"V 3d": 35, "Ti 3d": 22, "Ru 4d": 22, "Al 3p": 13, "the rest": 8}, "states_at_the_fermi_level_per_eV_per_atom_of_its_element": {"Ti 3d": 0.68, "V 3d": 1.08, "Ru 4d": 0.67, "Al 3p": 0.4}}, "ground_state": {"method": "r²SCAN", "program": "our DFT code", "energy_above_hull_meV_per_atom": 46, "magnetic_order": "ferromagnetic"}, "notes_on_the_results": {"notes": ["Within 1.5 eV of the Fermi level the density of states, per eV and atom and averaged over about 0.1 eV, is highest (2.08) at −0.50 eV. It stays above half of that from −0.68 to −0.12 eV. Within 1.5 eV of the Fermi level it is lowest (0.022) at +0.90 eV."]}, "run_times": {"this_property": ["Our DFT code, r²SCAN single point with density of states (4 atoms, 10×10×10 k-mesh, 19×19×19 k-mesh for the density of states, spin-polarised): 60 s on 4 vCPUs (Intel Xeon)."]}}